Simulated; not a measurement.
{"formula": "RhGeTe", "space_group": "Pbca", "property": "band gap", "method": {"name": "HSE06, without phonons or spin–orbit coupling, but for the values that name the coupling", "program": "dft"}, "notes": ["HSE06's band edges were sought on its k-mesh, at points where the ground state's bands lie at or near their edges, and where its own levels pointed to a narrower gap. So a place that symmetry doesn't fix is usually taken from those bands, and is only rough.", "The change that spin–orbit coupling makes to the gap is from HSE06 made self-consistent with it.", "Coordinates of k are in the reciprocal axes of the conventional cell."], "caution": "The crystal's structure or ground state is in some doubt; see the notes after the results.", "values": {"band_gap_eV": 0.66, "gap_type": "indirect", "valence_top_at": "near k = (0, 0.22, 0.14)", "conduction_bottom_at": "Γ", "least_direct_gap_eV": 0.81, "least_direct_gap_at": "Γ", "band_gap_with_spin_orbit_eV": 0.65, "least_direct_gap_with_spin_orbit_eV": 0.69}, "structure": {"cell": {"a": 6.39, "b": 6.423, "c": 11.611}, "sites": [["Rh", "8c", 0.0035, 0.1126, 0.1105], ["Ge", "8c", 0.1549, 0.7322, 0.5699], ["Te", "8c", 0.1161, 0.5022, 0.8261]], "relaxed_in": "r²SCAN", "starting_structure": "a calculated one from the Materials Project"}, "ground_state": {"method": "r²SCAN", "program": "dft", "energy_above_hull_meV_per_atom": 0, "band_gap_eV": 0.36, "band_gap_with_spin_orbit_eV": 0.35, "magnetic_order": "none"}, "notes_on_the_results": {"notes": ["At their nearest, the two edges' k-points lie 0.22 Å⁻¹ apart.", "The coupling changes the ground state's gap, and its direct gaps on average, by so little that the bands are taken not to be inverted by it.", "The remaining notes are on the crystal's structure and ground state.", "The ground state's band edges weren't searched for again with spin–orbit coupling, so its gap with that may be too wide."], "on_the_method": {"known_error": "In our tests on 13 compounds of Ru, Rh or Os without moments, to which it gave under 2.3 eV, HSE06's gap was always wider than the measured one, by 0.35 eV on average."}}, "run_times": {"this_property": ["HSE06 single point with band energies (24 atoms, 54 k-points, bands at 10 k-points): 93 s on 32 vCPUs (AMD EPYC).", "HSE06 single point with band energies, 2 runs (24 atoms, bands at 8 k-points): 49 s (8 k-points) and 61 s (24 k-points) on 16 vCPUs (AMD EPYC).", "HSE06 single point (24 atoms, 54 k-points): 3.6 min on 32 vCPUs (AMD EPYC).", "HSE06 single point, 2 runs (24 atoms): 68 s (8 k-points) and 2.2 min (24 k-points) on 16 vCPUs.", "HSE06+SOC single point with band energies (24 atoms, 24 k-points, bands at 1 k-point): 22 min on 8 vCPUs (AMD EPYC).", "Together these used 7.1 vCPU-hours."]}}